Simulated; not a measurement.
{"formula": "VF3", "space_group": "I4_1/a", "property": "relaxed structure and formation energy", "method": {"name": "r²SCAN+U (U = 1 eV on V)", "program": "dft", "known_error": "On oxides and halides with a U in our tests, it missed measured formation enthalpies by 0.03 eV per atom and volumes by 1% on average. Its competing phases and elements may have used any of our builds. Put on one zero, their energies agreed within 0.13 meV per atom in nine of ten, but about one magnetic run in fifty ended in another state."}, "notes": ["A learned potential took the relaxation's first steps, and DFT finished it. No distortion of lower symmetry was looked for, except any that an order of spins or orbitals brings, so the crystal may be unstable against one.", "The hull is built from a list of measured and predicted phases of these elements, in the same method. Most of those were relaxed by a learned potential and then loosely by DFT, which in a few left the potential's cell as it was.", "The energies of the metals with a U, and of O₂, F₂ and Cl₂, each have a shift that is fitted to measured formation enthalpies.", "In our tests on fluorides of Cr and Co, the method favoured the metal's higher valence by about 0.2 eV per metal atom, which bears on the energy above the hull.", "A label such as F1 counts that element's sites, in the structure's order.", "The formation energy is relative to V's fitted energy and F₂'s fitted energy.", "In our tests on five chlorides and bromides, the gap in r²SCAN with a U was up to 1.5 eV too narrow. We have tested no fluoride, whose gap may be several eV too narrow.", "r²SCAN+U can choose the wrong magnetic order, or give one to a crystal that really has none.", "With a U, an order of the d orbitals can distort a crystal far more than it really does."], "caution": "Some of these results are doubtful; see the notes after them.", "values": {"formation_energy_eV_per_atom": -3.178, "energy_above_hull_meV_per_atom": 15, "band_gap_eV": 1.2, "gap_is_direct": true, "least_direct_gap_eV": 1.2, "density_g_per_cm3": 2.57, "volume_Å3_per_atom": 17.41, "magnetic_order": "ferromagnetic", "kind_of_order_is_decided_in_this_method": true, "net_moment_μB_per_formula_unit": 2.0, "dimensions_of_bonding": 3, "is_polar": false, "nearest_neighbours_Å": {"V–F": 1.91}, "neighbours": {"V": "6 F (2 at 1.91, 2 at 1.94 and 2 at 1.97 Å) [VF₆ octahedron]", "F1": "2 V at 1.94 Å (142° apart)", "F2": "2 V at 1.91 and 1.97 Å (141° apart)"}, "shortest_distances_of_other_pairs_Å": {"V–V": 3.66}, "lowest_mixture_of_other_formulas": [{"formula": "V2F7", "space_group": "Imma", "share_of_atoms": 0.562, "formation_energy_eV_per_atom": -3.071, "structure_is_from": "the Materials Project"}, {"formula": "V2F5", "space_group": "C2/c", "share_of_atoms": 0.438, "formation_energy_eV_per_atom": -3.06, "structure_is_by_analogy": true}], "energy_above_that_mixture_meV_per_atom": -112}, "measured": ["Measured on VF3 (hexagonal, R-3c): density 3.363 g/cm³.", "Measured on VF3 (R-3c): density 3.36 g/cm³ (292 K, pycnometer).", "Measured on VF3 (R-3c): density 3.363 g/cm³ (292 K).", "Measured on VF3 (R-3c): formation enthalpy -1263 kJ/mol (quoted experimental enthalpy).", "Measured on VF3 (R-3c): formation enthalpy -1297 kJ/mol (298.15 K).", "Measured on VF3 (R-3c): formation enthalpy -319 kcal/mol, or -3.46 eV/atom (298 K).", "Measured on VF3 (R-3c): volume 12.95 Å³/atom (diffraction)."], "structure": {"origin_choice": 2, "cell": {"a": 7.322, "c": 10.391}, "sites": [["V", "8c", 0, 0, 0], ["F", "8e", 0, 0.25, 0.3107], ["F", "16f", 0.1863, 0.0622, 0.1213]], "relaxed_in": "r²SCAN+U (U = 1 eV on V)", "before_relaxation": {"source": "a calculated one from the Open Quantum Materials Database", "space_group": "Fd-3m", "origin_choice": 2, "cell": {"a": 10.021}, "sites": [["V", "16c", 0, 0, 0], ["F", "48f", 0.3204, 0.125, 0.125]]}}, "notes_on_the_results": {"notes": ["The crystal's structure is within 0.1 Å of space group Fd-3m.", "The crystal's relaxation began in space group Fd-3m with 16 atoms in the primitive cell, and didn't keep that symmetry.", "Through its 6 F, V shares corners with 6 V (V–F–V 141 to 142°).", "The crystal lies 15 meV per atom above another structure of this formula, one from the Materials Project in space group R-3c. That structure has a formation energy of −3.193 eV per atom and 12.5 Å³ per atom, and is listed with 8 atoms in its primitive cell. On its own mesh of k-points, that structure's gap is 1.3 eV in r²SCAN+U (a full calculation may find another magnetic order, and a gap that differs by about 1 eV).", "Occupations of the d shells' natural orbitals, out of 1 for each spin, with U = 1 eV on V: V, majority 0.98 × 2, 0.21, 0.18, 0.13 and minority 0.18, 0.16, 0.09, 0.07, 0.06.", "The electrons with a U may settle in several states, and this is the lowest that a search found in this cell. The orbitals with a U have less symmetry than the starting structure, and the atoms were free to follow.", "The band gap is direct, at Γ. Both edges of the gap belong to the majority spin."]}, "run_times": {"relaxation_and_ground_state": ["The learned potential PET-OMat, first guess at the structure, which DFT may not use (16 atoms): 12 s on 4 vCPUs (AMD EPYC).", "r²SCAN+U single point (16 atoms, 3×3×3 k-mesh, spin-polarised): 11 s on 4 vCPUs (AMD EPYC).", "r²SCAN+U search for the lowest filling of the orbitals, 3 runs (16 atoms, 2×2×2 k-mesh, spin-polarised, light settings): 16 s to 3.3 min each on 4 vCPUs (AMD EPYC), summing to 5.0 min.", "r²SCAN+U single point, 9 runs (16 atoms): from 13 s (3×3×3 k-mesh, spin-polarised) to 23 s (45 k-points, spin-polarised) on 4 vCPUs, summing to 2.6 min.", "r²SCAN+U single point, 5 runs (spin-polarised, light settings): from 12 s (16 atoms, 4×4×4 k-mesh) to 21 s (32 atoms, 32 k-points) on 16 vCPUs (AMD EPYC), summing to 81 s.", "r²SCAN+U relaxation (16 atoms, 3×3×3 k-mesh, spin-polarised, 7 steps): 25 s on 4 vCPUs (AMD EPYC).", "r²SCAN+U relaxation, 5 runs (spin-polarised): from 15 s (16 atoms, 5×5×5 k-mesh, 2 steps) to 1.9 min (32 atoms, 72 k-points, 5 steps) on 16 vCPUs (AMD EPYC), summing to 3.1 min.", "r²SCAN+U single point with band energies, 2 runs (16 atoms, 144 k-points, spin-polarised): 11 s (bands at 3 k-points) and 17 s (bands at 54 k-points) on 16 vCPUs (AMD EPYC).", "Together these used 1.9 vCPU-hours."]}}